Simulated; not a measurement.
{"material": "Pd(111) on W₂C(111) (ζ-Fe₂N structure)", "family": "metal films on conducting carbides and nitrides", "design": {"metal": "Pd(111)", "substrate": "W2C(111)"}, "interface": "Pd(111) on W₂C(111) (ζ-Fe₂N structure)", "metal_structure": "fcc", "model": "A clean film on a clean face, at 0 K. It is strained to a common cell with at least six of its atoms to a layer, and never to a smaller one or a multiple of that, even where the two lattices match, so it usually meets the face at many different sites. The work of adhesion is the work to part them, or twice the metal's surface energy if that is less. The contact angle follows from it by the Young–Dupré equation.", "method": "r²SCAN+rVV10 with PAW at 450 eV, in the DFT code. The learned potential PET-MAD searched for the face's reconstruction and the film's placing, and DFT relaxed the lowest that it found, with the ceramic's lower half held and the film's outer layers rigid. There is no dipole correction. Each material's crystal and surface energy, and an insulator's band edges, were calculated once beforehand, and aren't among this design's timed runs.", "check_against_measurements": {"summary": "The work of adhesion was compared with published wetting, mostly read at second hand (Samsonov 1980, Xiao 1996, Nicholas 1998, Frage 2002, and others). Nearly all is of liquid drops, whose works were divided by 0.78, the median ratio of the liquids' measured tensions to the calculated surface energies. Only six pairs on these crystals were scored, too few for a verdict. Changes between Ag, Cu, Co and Ni on TiN were 0.89 J/m² off, against 1.68 for predicting none. The one change of substrate was 2.7 J/m² off, against a single doubtful angle for Co on ZrN, so the least change is supported only for a change of metal. On TiN and TiC, Ag, Cu, Co and Sn came out 0.5 to 1.2 J/m² too high. Pairs that reacted in the laboratory or were disputed were left out, though some are allowed here, such as Co on TiC. The angle was not scored, and the height is unchecked. Those six are all on the rock salt structure. Two that were found later, Cu on Mo₂C and Ag on Ti₂SnC, were missed by 0.1 and 0.2 J/m². The second was calculated to wet fully, so its value is just twice silver's surface energy. The other structures are unchecked, as are films of Sb, Bi and compounds.", "properties": {"work of adhesion": {"bar": "missed, with an error in a change of 1.30 J/m² where at most 0.45 was allowed, on 4 independent changes where 8 were needed", "least_change_taken_as_resolved": "1.5 J/m²"}}}, "work_of_adhesion_J_per_m2": 3.78, "work_to_part_J_per_m2": 3.98, "work_to_part_before_sides_relax_J_per_m2": 4.66, "work_to_part_by_PET_MAD_J_per_m2": 3.32, "given_back_as_sides_relax_J_per_m2": {"film": 0.44, "ceramic": 0.23}, "contact_angle_degrees": 0, "metal_surface_energy_J_per_m2": 1.89, "ceramic_surface_energy_mean_of_both_faces_J_per_m2": 3.06, "first_layer_above_highest_ceramic_atom_angstrom": 1.66, "first_layer_to_nearest_ceramic_atom": {"Pd–W": {"least_angstrom": 2.4, "mean_angstrom": 2.62, "film_atoms": 15, "film_atoms_near_the_least": 12, "near_means_within_angstrom": 0.35}, "Pd–C": {"least_angstrom": 2.18, "mean_angstrom": 2.97, "film_atoms": 15, "film_atoms_near_the_least": 3, "near_means_within_angstrom": 0.35}}, "in_the_top_angstrom_of_a_cell_of_the_bare_face": "3 W and 3 C", "area_angstrom2": 98.1, "film_principal_strains": [0.0316, -0.033], "angle_as_laid_between_film_shortest_in_plane_bond_and_face_shortest_repeat_degrees": 0.0, "k_mesh": [3, 2, 1], "crystals": ["W₂C is indexed in Pbcn, with a = 4.710 Å, b = 6.064 Å, c = 5.195 Å, as DFT relaxed it. It started from the Materials Project's entry mp-2034, which PET-MAD relaxed first."], "structure_relaxed_by_PET_MAD": {"cell_angstrom": [[3.849, 6.997, 0.0], [-10.176, 6.997, 0.0], [0.0, 0.0, 27.748]], "elements": ["W", "W", "W", "W", "C", "C", "C", "C", "W", "W", "W", "W", "C", "C", "C", "C", "W", "W", "W", "W", "W", "W", "W", "W", "W", "W", "W", "W", "C", "C", "C", "C", "W", "W", "W", "W", "C", "C", "C", "C", "W", "W", "W", "W", "W", "W", "W", "W", "W", "W", "W", "W", "C", "C", "C", "C", "W", "W", "W", "W", "C", "C", "C", "C", "W", "W", "W", "W", "W", "W", "W", "W", "Pd", "Pd", "Pd", "Pd", "Pd", "Pd", "Pd", "Pd", "Pd", "Pd", "Pd", "Pd", "Pd", "Pd", "Pd", "Pd", "Pd", "Pd", "Pd", "Pd", "Pd", "Pd", "Pd", "Pd", "Pd", "Pd", "Pd", "Pd", "Pd", "Pd", "Pd", "Pd", "Pd", "Pd", "Pd", "Pd", "Pd", "Pd", "Pd", "Pd", "Pd", "Pd", "Pd", "Pd", "Pd", "Pd", "Pd", "Pd", "Pd", "Pd", "Pd", "Pd", "Pd", "Pd", "Pd", "Pd", "Pd", "Pd", "Pd", "Pd"], "positions_angstrom": [[0.336, 6.706, 5.623], [-6.677, 6.706, 5.623], [-7.534, 11.707, 5.773], [-4.371, 4.711, 5.773], [-7.973, 8.263, 5.622], [-0.96, 8.263, 5.622], [0.563, 4.571, 5.5], [-6.449, 4.571, 5.5], [-1.43, 4.457, 6.158], [-4.593, 11.454, 6.158], [0.819, 2.601, 6.373], [-2.344, 9.598, 6.373], [-6.062, 12.998, 6.308], [-2.898, 6.001, 6.308], [-4.443, 9.376, 6.342], [-1.279, 2.38, 6.342], [-6.515, 9.366, 6.717], [-3.351, 2.369, 6.717], [-4.382, 7.369, 6.924], [2.631, 7.369, 6.924], [-8.5, 7.06, 7.44], [-1.487, 7.06, 7.44], [0.806, 5.139, 7.73], [-6.206, 5.139, 7.73], [-6.546, 11.927, 8.267], [-3.382, 4.931, 8.267], [-1.152, 3.022, 8.517], [-4.316, 10.019, 8.517], [-6.398, 9.852, 8.732], [-3.234, 2.855, 8.732], [2.195, 6.405, 8.719], [-4.818, 6.405, 8.719], [-8.479, 9.723, 8.983], [-1.467, 9.723, 8.983], [-6.231, 7.821, 9.302], [0.782, 7.821, 9.302], [0.277, 4.201, 9.532], [-2.887, 11.198, 9.532], [-8.317, 7.7, 9.532], [-1.305, 7.7, 9.532], [-0.223, 0.547, 9.753], [-3.389, 7.555, 9.734], [-1.204, 5.64, 10.059], [-8.203, 5.634, 10.058], [1.751, 5.306, 10.526], [-5.256, 5.325, 10.523], [-6.238, 10.534, 10.749], [-3.059, 3.545, 10.721], [-0.211, 3.156, 11.232], [-3.398, 10.168, 11.237], [-8.133, 8.238, 11.608], [-1.107, 8.291, 11.552], [-0.074, 1.042, 11.732], [-3.221, 8.069, 11.726], [-0.046, 3.84, 13.385], [-3.179, 10.813, 13.408], [-5.332, 7.949, 11.935], [1.652, 7.909, 12.023], [-6.212, 12.95, 12.333], [-3.035, 6.002, 12.256], [-6.712, 9.388, 12.562], [0.304, 9.408, 12.532], [1.86, 5.904, 12.586], [-5.116, 5.982, 12.694], [-0.212, 5.848, 12.882], [-7.183, 5.744, 12.646], [2.007, 3.847, 12.978], [-4.973, 3.869, 12.979], [-5.246, 10.558, 13.415], [-2.125, 3.645, 13.328], [-0.048, 1.788, 13.618], [-2.964, 8.758, 13.619], [-6.781, 9.468, 15.332], [-8.2, 11.83, 15.445], [-0.825, 4.771, 15.409], [-2.359, 7.022, 15.334], [-4.108, 9.414, 15.726], [-5.458, 11.955, 15.516], [-6.974, 14.148, 15.48], [0.422, 7.117, 15.139], [-1.127, 9.402, 15.419], [-2.674, 11.783, 15.314], [-8.197, 7.245, 14.522], [-9.429, 9.501, 15.804], [1.708, 9.385, 15.564], [-3.652, 4.728, 15.247], [-5.189, 7.121, 14.652], [-6.494, 7.835, 17.518], [-8.022, 10.196, 17.833], [-0.768, 3.19, 17.827], [-2.267, 5.489, 17.68], [-3.745, 7.792, 17.756], [-5.329, 10.24, 17.832], [-6.83, 12.548, 17.779], [0.535, 5.517, 17.704], [-0.966, 7.817, 17.664], [-2.482, 10.186, 17.75], [-3.941, 12.536, 17.692], [-9.298, 7.794, 17.773], [1.814, 7.822, 17.754], [0.274, 10.184, 17.729], [-5.046, 5.519, 17.572], [-6.44, 6.256, 20.002], [-7.962, 8.588, 20.002], [-0.591, 1.591, 20.002], [-2.113, 3.924, 20.002], [-3.635, 6.256, 20.002], [-5.157, 8.588, 20.002], [-6.68, 10.92, 20.002], [0.692, 3.924, 20.002], [-0.83, 6.256, 20.002], [-2.352, 8.588, 20.002], [-3.874, 10.92, 20.002], [-5.397, 13.252, 20.002], [1.975, 6.256, 20.002], [0.453, 8.588, 20.002], [-1.069, 10.92, 20.002], [-6.6, 9.366, 22.248], [-8.122, 11.698, 22.248], [-0.75, 4.701, 22.248], [-2.273, 7.033, 22.248], [-3.795, 9.366, 22.248], [-5.317, 11.698, 22.248], [-6.839, 14.03, 22.248], [0.532, 7.033, 22.248], [-0.99, 9.366, 22.248], [-2.512, 11.698, 22.248], [-7.883, 7.033, 22.248], [-9.405, 9.366, 22.248], [1.815, 9.366, 22.248], [-3.556, 4.701, 22.248], [-5.078, 7.033, 22.248]]}, "structure_relaxed_by_DFT": {"cell_angstrom": [[3.849, 6.997, 0.0], [-10.176, 6.997, 0.0], [0.0, 0.0, 27.748]], "elements": ["W", "W", "W", "W", "C", "C", "C", "C", "W", "W", "W", "W", "C", "C", "C", "C", "W", "W", "W", "W", "W", "W", "W", "W", "W", "W", "W", "W", "C", "C", "C", "C", "W", "W", "W", "W", "C", "C", "C", "C", "W", "W", "W", "W", "W", "W", "W", "W", "W", "W", "W", "W", "C", "C", "C", "C", "W", "W", "W", "W", "C", "C", "C", "C", "W", "W", "W", "W", "W", "W", "W", "W", "Pd", "Pd", "Pd", "Pd", "Pd", "Pd", "Pd", "Pd", "Pd", "Pd", "Pd", "Pd", "Pd", "Pd", "Pd", "Pd", "Pd", "Pd", "Pd", "Pd", "Pd", "Pd", "Pd", "Pd", "Pd", "Pd", "Pd", "Pd", "Pd", "Pd", "Pd", "Pd", "Pd", "Pd", "Pd", "Pd", "Pd", "Pd", "Pd", "Pd", "Pd", "Pd", "Pd", "Pd", "Pd", "Pd", "Pd", "Pd", "Pd", "Pd", "Pd", "Pd", "Pd", "Pd", "Pd", "Pd", "Pd", "Pd", "Pd", "Pd"], "positions_angstrom": [[0.336, 6.706, 5.623], [-6.677, 6.706, 5.623], [-7.534, 11.707, 5.773], [-4.371, 4.711, 5.773], [-7.973, 8.263, 5.622], [-0.96, 8.263, 5.622], [0.563, 4.571, 5.5], [-6.449, 4.571, 5.5], [-1.43, 4.457, 6.158], [-4.593, 11.454, 6.158], [0.819, 2.601, 6.373], [-2.344, 9.598, 6.373], [-6.062, 12.998, 6.308], [-2.898, 6.001, 6.308], [-4.443, 9.376, 6.342], [-1.279, 2.38, 6.342], [-6.515, 9.366, 6.717], [-3.351, 2.369, 6.717], [-4.382, 7.369, 6.924], [2.631, 7.369, 6.924], [-8.5, 7.06, 7.44], [-1.487, 7.06, 7.44], [0.806, 5.139, 7.73], [-6.206, 5.139, 7.73], [-6.546, 11.927, 8.267], [-3.382, 4.931, 8.267], [-1.152, 3.022, 8.517], [-4.316, 10.019, 8.517], [-6.398, 9.852, 8.732], [-3.234, 2.855, 8.732], [2.195, 6.405, 8.719], [-4.818, 6.405, 8.719], [-8.479, 9.723, 8.983], [-1.467, 9.723, 8.983], [-6.231, 7.821, 9.302], [0.782, 7.821, 9.302], [0.277, 4.201, 9.532], [-2.887, 11.198, 9.532], [-8.317, 7.7, 9.532], [-1.305, 7.7, 9.532], [-0.229, 0.576, 9.743], [-3.386, 7.567, 9.73], [-1.172, 5.641, 10.082], [-8.188, 5.635, 10.068], [1.764, 5.308, 10.497], [-5.24, 5.325, 10.487], [-6.214, 10.556, 10.735], [-3.045, 3.572, 10.713], [-0.218, 3.172, 11.227], [-3.406, 10.159, 11.213], [-8.151, 8.267, 11.599], [-1.126, 8.284, 11.563], [-0.086, 1.071, 11.696], [-3.241, 8.081, 11.704], [-0.058, 3.826, 13.391], [-3.189, 10.822, 13.361], [-5.353, 7.999, 11.96], [1.641, 7.955, 12.026], [-6.235, 13.008, 12.326], [-3.088, 6.041, 12.295], [-6.736, 9.418, 12.606], [0.277, 9.437, 12.534], [1.853, 5.954, 12.592], [-5.165, 5.999, 12.63], [-0.25, 5.803, 12.682], [-7.231, 5.752, 12.62], [1.98, 3.892, 12.966], [-4.996, 3.891, 12.975], [-5.257, 10.592, 13.398], [-2.141, 3.651, 13.331], [0.008, 1.781, 13.612], [-3.009, 8.774, 13.613], [-6.856, 9.413, 15.166], [-8.218, 11.818, 15.435], [-0.781, 4.804, 15.331], [-2.347, 7.023, 15.255], [-4.208, 9.358, 15.68], [-5.499, 11.899, 15.505], [-7.002, 14.134, 15.427], [0.449, 7.159, 14.987], [-1.128, 9.404, 15.352], [-2.73, 11.727, 15.29], [-8.231, 7.168, 14.543], [-9.473, 9.512, 15.79], [1.712, 9.425, 15.532], [-3.664, 4.737, 15.213], [-5.207, 7.058, 14.591], [-6.5, 7.839, 17.379], [-8.0, 10.175, 17.764], [-0.785, 3.193, 17.784], [-2.274, 5.486, 17.608], [-3.75, 7.773, 17.697], [-5.336, 10.242, 17.786], [-6.841, 12.545, 17.733], [0.526, 5.513, 17.65], [-0.966, 7.81, 17.577], [-2.503, 10.171, 17.681], [-3.946, 12.536, 17.64], [-9.291, 7.782, 17.718], [1.808, 7.817, 17.687], [0.262, 10.184, 17.667], [-5.068, 5.512, 17.524], [-6.419, 6.239, 19.927], [-7.941, 8.571, 19.927], [-0.57, 1.574, 19.927], [-2.092, 3.907, 19.927], [-3.614, 6.239, 19.927], [-5.136, 8.571, 19.927], [-6.658, 10.903, 19.927], [0.713, 3.907, 19.927], [-0.809, 6.239, 19.927], [-2.331, 8.571, 19.927], [-3.853, 10.903, 19.927], [-5.376, 13.236, 19.927], [1.996, 6.239, 19.927], [0.474, 8.571, 19.927], [-1.048, 10.903, 19.927], [-6.579, 9.348, 22.173], [-8.101, 11.681, 22.173], [-0.729, 4.684, 22.173], [-2.252, 7.016, 22.173], [-3.774, 9.348, 22.173], [-5.296, 11.681, 22.173], [-6.818, 14.013, 22.173], [0.554, 7.016, 22.173], [-0.969, 9.348, 22.173], [-2.491, 11.681, 22.173], [-7.862, 7.016, 22.173], [-9.384, 9.348, 22.173], [1.836, 9.348, 22.173], [-3.534, 4.684, 22.173], [-5.057, 7.016, 22.173]]}, "work_of_adhesion_is_capped": "The calculated work to part is larger than the metal's own work of cohesion, so the work of adhesion is the latter. The work to part is the interface's, and a margin of under about 0.1 J/m² doesn't settle which would break first.", "run_times": ["search of a film's placings with PET-MAD (132 atoms): 84 s on 16 vCPUs (Intel Xeon).", "r²SCAN+rVV10 relaxation of a slab, 5 runs (60 to 132 atoms): 46 to 694 s each on 16 vCPUs (AMD EPYC, Intel Xeon)."]}